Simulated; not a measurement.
{"formula": "Rb2TlNiF6", "space_group": "R-3", "property": "electric field gradients and quadrupole couplings", "method": {"name": "r²SCAN+U (U = 2.4 eV on Ni)", "program": "our DFT code", "known_error": "In our tests on 74 crystals, none a known magnet or with a U, 83 quadrupole couplings lay typically 10% from the measured ones, but small ones can be far off, and in four salts with nearly degenerate d orbitals Fe's Mössbauer splittings were mostly 1.6 to 3 times too large."}, "notes": ["The gradients are for atoms at rest. Vzz is the tensor's principal value of largest size. A coupling is the size of eQVzz/h, for the isotope's tabulated quadrupole moment Q (Stone, IAEA, INDC(NDS)-0833, 2021). A site's number counts its element's sites in the structure's order.", "Spin–orbit coupling is left out, which can move the gradients at and beside Tl. In our tests it moved some heavy elements' by next to nothing, and Bi's in Bi₂Se₃ by over half.", "The gradient at Ni is less sure than the known error says. In our repeats of gradients over 0.3 × 10²¹ V/m² that passed our other checks, our DFT code's and VASP's sizes differed by over a quarter at 17 of 48 sites of Ni and 12 of 44 of Ir, against 4% of all others.", "We haven't compared a gradient at Tl1 and Tl2 with measurement, so the known error doesn't cover it.", "The gradients are those of the magnetic state, whose order, uneven filling of the orbitals or slight distortion can give a site a gradient or an asymmetry that the structure's symmetry forbids. Where it makes a site's atoms differ, the largest is given. An NQR line leaves out the hyperfine field of that order, which would split it.", "The remaining notes are on the crystal's structure and ground state.", "In our tests on five chlorides and bromides, the gap in r²SCAN with a U was up to 1.5 eV too narrow. We have tested no fluoride, whose gap may be several eV too narrow.", "r²SCAN+U can choose the wrong magnetic order, or give one to a crystal that really has none."], "caution": "The crystal's structure or ground state is in some doubt; see the notes after the results.", "values": {"sites": {"Rb1": {"Vzz_1e21_V_per_m2": -1.54, "asymmetry": 0.0, "Vzz_axis": "along c", "isotope": "87Rb", "quadrupole_coupling_size_MHz": 4.97, "highest_NQR_line_MHz": 2.48}, "Rb2": {"Vzz_1e21_V_per_m2": 2.93, "asymmetry": 0.0, "Vzz_axis": "along c", "isotope": "87Rb", "quadrupole_coupling_size_MHz": 9.44, "highest_NQR_line_MHz": 4.72}, "Tl1": {"Vzz_1e21_V_per_m2": -7.81, "asymmetry": 0.0}, "Tl2": {"Vzz_1e21_V_per_m2": 7.69, "asymmetry": 0.0}, "Ni": {"Vzz_1e21_V_per_m2": 0.43, "asymmetry": 0.0, "isotope": "61Ni", "quadrupole_coupling_size_MHz": 1.67, "highest_NQR_line_MHz": 0.837}, "F1": {"Vzz_1e21_V_per_m2": 13.3, "asymmetry": 0.02}, "F2": {"Vzz_1e21_V_per_m2": 7.16, "asymmetry": 0.01}}}, "structure": {"cell": {"a": 6.148, "c": 30.96}, "sites": [["Rb", "6c", 0, 0, 0.1207], ["Rb", "6c", 0, 0, 0.3707], ["Tl", "3a", 0, 0, 0], ["Tl", "3b", 0, 0, 0.5], ["Ni", "6c", 0, 0, 0.2442], ["F", "18f", 0.0129, 0.4847, 0.8711], ["F", "18f", 0.0333, 0.4817, 0.3877]], "relaxed_in": "r²SCAN+U (U = 2.4 eV on Ni)", "starting_structure": "a calculated one from the Open Quantum Materials Database"}, "ground_state": {"method": "r²SCAN+U", "program": "our DFT code", "energy_above_hull_meV_per_atom": 56, "magnetic_order": "antiferromagnetic"}, "notes_on_the_results": {"notes": ["The remaining notes are on the crystal's structure and ground state.", "The crystal's relaxation began in space group I4/m with 10 atoms in the primitive cell, and didn't keep that symmetry.", "Against the structure on which the magnetic orders were first compared, the lowest one's relaxation strains the crystal by up to 2.5% and shifts atoms by up to 0.36 Å."]}, "run_times": {"this_property": ["Our DFT code, r²SCAN+U single point with electric field gradients (40 atoms, 60 k-points, spin-polarised): 3.0 min on 16 vCPUs (Intel Xeon)."]}}